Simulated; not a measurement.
{"formula": "FeP2O7", "space_group": "P2_1/c", "property": "relaxed structure and formation energy", "method": {"name": "r²SCAN+U (U = 2.5 eV on Fe)", "program": "dft", "known_error": "On oxides and halides with a U in our tests, it missed measured formation enthalpies by 0.03 eV per atom and volumes by 1% on average. Its competing phases and elements may have used any of our builds. Put on one zero, their energies agreed within 0.13 meV per atom in nine of ten, but about one magnetic run in fifty ended in another state."}, "notes": ["The hull is built from a list of measured and predicted phases of these elements, in the same method. Most of those were relaxed by a learned potential and then loosely by DFT, which in a few left the potential's cell as it was.", "The energies of the metals with a U, and of O₂, F₂ and Cl₂, each have a shift that is fitted to measured formation enthalpies.", "The states at the Fermi level are averaged over about 0.1 eV.", "A label such as P1 counts that element's sites, in the structure's order.", "The formation energy is relative to Fe's fitted energy, black P (measured enthalpies usually start from red P or else from white P, which lies higher) and O₂'s fitted energy.", "The relaxed crystal is itself among the listed phases, one from the Materials Project.", "r²SCAN+U can choose the wrong magnetic order, or give one to a crystal that really has none."], "caution": "Some of these results are doubtful; see the notes after them.", "values": {"formation_energy_eV_per_atom": -2.051, "energy_above_hull_meV_per_atom": 105, "band_gap_eV": 0.0, "states_at_fermi_level_per_eV_per_atom": 0.31, "unenhanced_sommerfeld_coefficient_mJ_per_K2_per_mol_of_atoms": 0.72, "density_g_per_cm3": 2.75, "volume_Å3_per_atom": 13.89, "magnetic_order": "ferromagnetic", "kind_of_order_is_decided_in_this_method": false, "net_moment_μB_per_formula_unit": 6.0, "dimensions_of_bonding": 3, "is_polar": false, "nearest_neighbours_Å": {"P–O": 1.5, "Fe–O": 1.98}, "neighbours": {"Fe": "6 O (4 at 1.98 and 2 at 2.01 Å) [FeO₆ octahedron, angles 86 to 92°]", "P1 and P2": "4 O at 1.50 to 1.60 Å", "O1, O2, O3, O4, O5 and O7": "1 P at 1.50 to 1.52 Å and 1 Fe at 1.98 to 2.01 Å (P–O–Fe 134 to 173°)", "O6": "2 P at 1.59 and 1.60 Å (132° apart)"}, "lowest_mixture_of_other_formulas": [{"formula": "Fe4(P2O7)3", "space_group": "P2_1/c", "share_of_atoms": 0.517, "formation_energy_eV_per_atom": -2.243, "structure_is_from": "the Materials Project"}, {"formula": "FeP3O9", "space_group": "Cc", "share_of_atoms": 0.433, "formation_energy_eV_per_atom": -2.302, "structure_is_from": "the Materials Project"}, {"formula": "O2", "share_of_atoms": 0.05}], "energy_above_that_mixture_meV_per_atom": 105}, "structure": {"cell": {"a": 8.402, "b": 5.232, "c": 13.393, "beta": 109.37}, "sites": [["Fe", "4e", 0.2305, 0.2443, 0.1464], ["P", "4e", 0.1886, 0.731, 0.9766], ["P", "4e", 0.3366, 0.7381, 0.8077], ["O", "4e", 0.0181, 0.7486, 0.39], ["O", "4e", 0.2198, 0.0385, 0.5202], ["O", "4e", 0.2435, 0.547, 0.2372], ["O", "4e", 0.2591, 0.0221, 0.2732], ["O", "4e", 0.2124, 0.5699, 0.5611], ["O", "4e", 0.329, 0.711, 0.4236], ["O", "4e", 0.4782, 0.2468, 0.6802]], "relaxed_in": "r²SCAN+U (U = 2.5 eV on Fe)", "before_relaxation": {"source": "a calculated one from the Materials Project", "space_group": "P2_1/c", "cell": {"a": 8.345, "b": 5.243, "c": 13.681, "beta": 109.55}, "sites": [["Fe", "4e", 0.2325, 0.2486, 0.1432], ["P", "4e", 0.1975, 0.7381, 0.98], ["P", "4e", 0.3293, 0.7297, 0.8027], ["O", "4e", 0.0201, 0.7124, 0.4031], ["O", "4e", 0.2158, 0.0378, 0.5188], ["O", "4e", 0.2314, 0.5508, 0.2357], ["O", "4e", 0.2415, 0.0281, 0.267], ["O", "4e", 0.2522, 0.57, 0.5677], ["O", "4e", 0.3316, 0.7268, 0.4194], ["O", "4e", 0.4852, 0.2234, 0.6898]]}}, "notes_on_the_results": {"notes": ["DFT reaches this structure both by itself and after a learned potential has taken the relaxation's first steps. No distortion of lower symmetry was looked for, except any that an order of spins or orbitals brings, so the crystal may be unstable against one.", "Through its 6 O, Fe shares corners with 6 P. Through its 4 O, each P shares corners with 3 Fe and 1 P (P–O–P 132°).", "Another structure of this formula, one from the Materials Project in space group P2_1/c too but with its atoms arranged differently, lies 7 meV per atom below the crystal. That structure has a formation energy of −2.059 eV per atom and 13.4 Å³ per atom, and is listed with 40 atoms in its primitive cell. On its own mesh of k-points, that structure's gap is 0.2 eV in r²SCAN+U (a full calculation may find another magnetic order, and a gap that differs by about 1 eV).", "The magnetic order is undecided, since the lowest states are too close to rank with confidence.", "Occupations of the d shells' natural orbitals, out of 1 for each spin, with U = 2.5 eV on Fe: Fe, majority 0.99 × 5 and minority 0.20, 0.19, 0.11, 0.10, 0.08.", "The electrons with a U may settle in several states, and this is the lowest that a search found in this cell.", "Its Fermi level lies about 0.5 eV below a gap of about 2.3 eV, with 4 holes between them for every 40 atoms.", "The crystal comes out as a metal with its U, which suits insulators: a U favours moments, and an order of charges or orbitals that would open a gap can be missed."]}, "run_times": {"relaxation_and_ground_state": ["The learned potential PET-OMat, first guess at the structure, which DFT may not use (40 atoms): 20 s on 4 vCPUs (AMD EPYC).", "r²SCAN+U single point, 34 runs: from 12 s (40 atoms, 36 k-points, light settings) to 8.0 min (80 atoms, 96 k-points, spin-polarised) on 16 vCPUs, summing to 47 min.", "r²SCAN+U search for the lowest filling of the orbitals, 3 runs (40 atoms, 9 k-points, spin-polarised, light settings): 51 s to 13 min each on 4 vCPUs (Intel Xeon), summing to 22 min.", "r²SCAN+U relaxation, 8 runs (spin-polarised): from 55 s (40 atoms, 36 k-points, 7 steps) to 10 min (80 atoms, 48 k-points, 10 steps) on 16 vCPUs (Intel Xeon), summing to 39 min.", "r²SCAN+U single point with band energies, 3 runs (40 atoms, 192 k-points, spin-polarised): from 1.8 min (bands at 11 k-points) to 3.6 min (bands at 148 k-points) on 16 vCPUs (Intel Xeon), summing to 7.7 min.", "Together these used 26 vCPU-hours."]}}